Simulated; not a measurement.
{"material": "amorphous Si₇₉Al₂₁ oxynitride with 62% N", "family": "silicate glasses and oxynitrides", "design": {"base": "Si", "second": "Al", "second_percent": 21, "third": null, "third_percent": 0, "fourth": null, "fourth_percent": 0, "nitrogen": 62}, "nominal_atomic_percent": {"Al": 8.58, "N": 36.66, "O": 22.47, "Si": 32.29}, "method": "One cell of this glass, which learned potentials quenched from the melt and DFT then relaxed. One cell's values scatter about the glass's. Springs kept the hot anions from pairing. So fast a quench leaves more disorder than a real glass has, and the composition may really crystallise or unmix. VASP then calculated the cells in r²SCAN+rVV10 at one k-point, without spin. A cell counts as relaxed if no force is over 0.15 eV/Å. A learned potential proposes how the ions follow a strain or a field, and directions in which it slides are pinned. That can leave one cell's modulus a fifth too high. The moduli are Voigt's averages, an upper bound. Neighbours are counted within 1.32 times the cation's usual distance to its three nearest anions, and their means are over the cations. The mean bond length averages each kind of bond's median. The formation energy is from the elements' crystals and molecules, whose runs had their own cutoff and k-meshes, with no correction. The electrons' responses are plain r²SCAN's. The spectrum is of independent electrons on a finer mesh, with the empty bands raised by HSE06's shift. Tauc's line is fitted where α is 30,000 to 200,000 per cm, and no gap is given where it ends well below the cells' lowest transitions. The index is at 633 nm, from ε∞ in a finite field, with that spectrum's dispersion.", "check_against_measurements": {"summary": "Against measurements on dense films and bulk glasses of oxides and oxynitrides, this method's mean error, and its root-mean-square error in a change, were: density 1% low and 5% (45 cases); Young's modulus 18% low and 21% (29 cases); index 1% high and 3% (34 cases); dielectric constant κ 3% low and 37% (76 cases); Tauc gap 13% low and 23% (31 cases, and 1 with no value). Over amorphous materials of all sorts, they were 1% high and 2% for 50 bond lengths, and 1% high and 13% for 53 coordination numbers. No formation energy or thermal conductivity was compared.", "properties": {"density": {"bar": "met", "least_change_taken_as_resolved": "12%"}, "Young's modulus": {"bar": "missed, with an error in a change of 21% (23% among films), against a bar of 11% and 64% for predicting no change", "least_change_taken_as_resolved": "26%"}, "refractive index": {"bar": "missed, with an error in a change of 4.1% among films, against a bar of 3.5% and 19% for predicting no change", "least_change_taken_as_resolved": "7%"}, "dielectric constant κ": {"bar": "missed, with an error in a change of 37% (45% among films), against a bar of 15% and 90% for predicting no change", "least_change_taken_as_resolved": "45%"}, "Tauc gap": {"bar": "missed, with an error in a change of 23%, against a bar of 9% and 39% for predicting no change", "least_change_taken_as_resolved": "26%"}, "mean bond length": {"bar": "missed, with an error in a change of 2.7% among films, against a bar of 2% and 22% for predicting no change", "least_change_taken_as_resolved": "4%"}, "mean coordination number": {"bar": "missed, with an error in a change of 13% (15% among films), against a bar of 10% and 69% for predicting no change", "least_change_taken_as_resolved": "17%"}}}, "atoms_in_the_cell": {"Al": 9, "N": 37, "O": 22, "Si": 32}, "density_g_per_cm3": 2.938, "youngs_modulus_gpa": 195.397, "mean_coordination": 4.098, "mean_bond_length_angstrom": 1.75, "formation_energy_ev_per_atom": -1.763, "static_dielectric_constant": 7.591, "refractive_index": 1.869, "tauc_gap_ev": 5.29, "bulk_modulus_gpa": 135.681, "shear_modulus_gpa": 77.54, "electronic_dielectric_constant": 3.414, "hse06_gap_between_levels_at_gamma_ev": 4.919, "failures": [], "structure_from_the_learned_potential": {"cubic_cell_side_angstrom": 10.492, "positions_angstrom": {"Al": [[10.102, 6.986, 10.159], [1.846, 1.618, 9.883], [2.512, 3.677, 8.173], [8.801, 5.991, 4.813], [4.858, 7.704, 0.973], [6.127, 9.888, 3.667], [3.359, 6.199, 4.165], [3.31, 4.985, 0.458], [10.039, 3.814, 8.94]], "N": [[0.308, 0.713, 5.591], [6.047, 8.488, 10.269], [6.096, 2.509, 8.75], [8.334, 1.964, 4.216], [8.269, 1.257, 6.92], [6.491, 4.676, 7.048], [2.006, 4.085, 1.295], [5.105, 5.889, 4.561], [6.21, 6.555, 1.644], [10.027, 9.924, 8.136], [2.143, 9.301, 1.631], [9.876, 10.029, 0.534], [8.681, 2.668, 9.353], [10.209, 5.089, 2.566], [1.285, 7.893, 9.4], [3.303, 7.016, 0.216], [8.088, 1.493, 1.465], [0.579, 7.164, 1.268], [7.764, 9.686, 2.749], [5.753, 2.201, 6.093], [4.117, 7.685, 2.833], [9.318, 5.132, 7.838], [8.614, 9.283, 5.625], [4.956, 0.178, 8.285], [9.342, 7.384, 3.716], [1.817, 9.262, 6.844], [1.63, 1.39, 1.148], [6.163, 10.397, 5.467], [4.628, 10.269, 2.704], [7.555, 0.063, 9.283], [7.136, 5.82, 9.676], [6.659, 8.112, 4.311], [7.476, 3.844, 1.449], [10.28, 0.267, 2.889], [0.812, 2.757, 3.573], [7.585, 6.711, 6.331], [10.203, 4.965, 5.199]], "O": [[2.586, 7.394, 5.076], [2.668, 5.145, 9.277], [1.032, 2.837, 8.931], [10.094, 3.096, 0.862], [4.936, 4.473, 0.528], [5.959, 1.99, 3.008], [1.914, 10.491, 9.305], [7.46, 4.964, 4.365], [2.364, 9.85, 4.183], [3.987, 3.75, 7.285], [1.389, 4.457, 7.12], [4.964, 1.273, 0.516], [2.191, 4.998, 3.893], [3.529, 2.346, 2.673], [3.207, 7.114, 7.622], [8.686, 8.08, 9.541], [6.471, 8.626, 7.572], [10.437, 5.196, 10.159], [8.69, 6.897, 1.048], [3.326, 0.815, 6.065], [3.383, 2.335, 9.314], [0.637, 6.921, 6.873]], "Si": [[7.349, 7.323, 0.063], [8.88, 0.092, 1.884], [7.113, 8.449, 6.09], [7.669, 5.613, 7.904], [8.381, 8.708, 3.981], [7.64, 1.652, 8.522], [4.832, 1.564, 9.406], [4.922, 0.692, 6.468], [1.872, 7.95, 0.68], [5.704, 6.973, 3.358], [0.658, 4.475, 3.916], [5.519, 3.348, 7.333], [3.283, 9.272, 2.95], [9.83, 6.716, 2.285], [10.196, 1.505, 4.097], [7.465, 2.497, 2.708], [1.989, 2.624, 2.238], [6.17, 9.557, 8.882], [1.952, 10.473, 5.637], [7.22, 1.438, 5.564], [4.706, 1.377, 2.136], [8.534, 2.801, 0.521], [2.059, 7.623, 6.519], [1.16, 9.436, 8.399], [9.478, 0.01, 6.571], [0.835, 10.474, 1.542], [0.377, 4.489, 1.12], [6.45, 5.48, 5.535], [2.667, 6.774, 9.082], [6.45, 5.012, 0.711], [0.144, 5.352, 6.748], [9.049, 9.759, 9.53]]}}, "structure_relaxed_by_dft": {"cubic_cell_side_angstrom": 10.438, "positions_angstrom": {"Al": [[10.054, 6.692, 9.579], [1.966, 1.464, 9.963], [2.473, 3.516, 8.184], [8.741, 6.088, 4.765], [4.761, 7.618, 0.979], [6.05, 9.805, 3.616], [3.359, 6.258, 4.12], [3.291, 4.912, 0.416], [10.173, 3.723, 8.742]], "N": [[0.304, 0.736, 5.585], [5.983, 8.443, 10.245], [6.098, 2.512, 8.692], [8.286, 2.002, 4.184], [8.235, 1.261, 6.869], [6.53, 4.632, 6.986], [2.007, 4.064, 1.341], [5.057, 5.777, 4.52], [5.92, 6.346, 1.673], [10.001, 9.872, 8.098], [1.99, 9.09, 1.672], [9.828, 10.033, 0.544], [8.693, 2.75, 9.233], [10.126, 5.137, 2.519], [1.29, 7.763, 9.196], [3.199, 6.916, 0.239], [7.983, 1.508, 1.383], [0.254, 7.125, 0.921], [7.688, 9.7, 2.74], [5.711, 2.172, 6.053], [4.06, 7.647, 2.818], [9.366, 5.594, 7.957], [8.565, 9.257, 5.586], [4.936, 0.188, 8.263], [9.397, 7.433, 3.673], [1.828, 9.204, 6.798], [1.761, 1.289, 1.295], [6.115, 10.274, 5.47], [4.53, 10.229, 2.706], [7.537, 0.075, 9.234], [7.109, 5.837, 9.609], [6.614, 8.053, 4.237], [7.436, 3.859, 1.404], [10.172, 0.323, 2.899], [0.809, 2.82, 3.616], [7.489, 6.725, 6.261], [10.069, 4.986, 5.236]], "O": [[3.08, 7.584, 5.154], [2.635, 5.081, 9.139], [1.084, 2.608, 9.046], [10.044, 2.987, 1.008], [4.906, 4.36, 0.3], [5.941, 1.971, 3.03], [1.975, 10.295, 9.351], [7.447, 5.032, 4.261], [2.26, 9.834, 4.121], [3.923, 3.714, 7.238], [0.951, 4.103, 7.339], [4.974, 1.286, 0.557], [2.051, 5.201, 3.988], [3.559, 2.434, 2.75], [3.526, 7.238, 7.735], [8.655, 8.025, 9.5], [6.452, 8.58, 7.554], [0.005, 4.978, 10.065], [8.252, 7.047, 1.314], [3.299, 0.807, 6.037], [3.413, 2.289, 9.301], [1.213, 6.612, 6.788]], "Si": [[7.332, 7.35, 10.437], [8.794, 0.143, 1.86], [7.009, 8.489, 6.016], [7.603, 5.713, 7.846], [8.356, 8.705, 3.929], [7.643, 1.672, 8.467], [4.876, 1.567, 9.391], [4.887, 0.673, 6.463], [1.69, 7.823, 0.606], [5.656, 6.862, 3.319], [0.575, 4.546, 3.906], [5.488, 3.341, 7.281], [3.207, 9.193, 2.929], [9.63, 6.74, 2.153], [10.121, 1.553, 4.106], [7.414, 2.515, 2.649], [2.006, 2.625, 2.31], [6.138, 9.512, 8.86], [1.918, 10.428, 5.596], [7.182, 1.433, 5.517], [4.661, 1.392, 2.173], [8.515, 2.822, 0.477], [2.426, 7.655, 6.552], [1.179, 9.355, 8.349], [9.43, 0.01, 6.536], [0.807, 10.384, 1.607], [0.365, 4.407, 1.134], [6.417, 5.451, 5.465], [2.722, 6.717, 9.019], [6.361, 4.982, 0.669], [0.162, 5.387, 6.737], [9.027, 9.712, 9.499]]}}, "run_times": ["melt and quench on the learned potential PET-MAD-S 1.6 (with VASP's single points, to correct its pressure), 6 runs (98 to 103 atoms): 6,540 to 7,342 s each on 4 vCPUs (AMD EPYC).", "r²SCAN+rVV10 relaxation in VASP, 6 runs (98 to 103 atoms): 207 to 857 s each on 16 vCPUs (AMD EPYC, Intel Xeon).", "r²SCAN response to a field in VASP, 4 runs (98 to 103 atoms): 378 to 919 s each on 16 vCPUs (AMD EPYC, Intel Xeon).", "r²SCAN+rVV10 force constants in VASP, 4 runs (98 to 103 atoms): 370 to 567 s each on 16 vCPUs (AMD EPYC, Intel Xeon).", "r²SCAN+rVV10 elastic constants in VASP, 6 runs (98 to 103 atoms): 628 to 1,194 s each on 16 vCPUs (AMD EPYC, Intel Xeon).", "HSE06 levels in VASP, 4 runs (98 to 103 atoms): 81 to 144 s each on 16 vCPUs (AMD EPYC, Intel Xeon).", "r²SCAN optical spectrum in VASP, 4 runs (98 to 103 atoms): 361 to 680 s each on 16 vCPUs (AMD EPYC, Intel Xeon)."]}